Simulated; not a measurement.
{"formula": "TaFeB2", "space_group": "Pnma", "property": "magnetocrystalline anisotropy and orbital moments", "method": {"name": "r²SCAN with spin–orbit coupling, in the projected form, by second variation, summed by tetrahedra, without the spins' canting", "program": "dft", "known_error": "On 20 ferromagnetic metals in our tests, given their measured structures and orders, it had the measured easy direction for 16 and the anisotropy constant within a factor of two for 10, but another order can reverse its sign. r²SCAN has no unique form for spins that can tilt. On 60 random magnets with small cells, in the DFT code but with smearing, older PAW data and coarser k-meshes, the spin–orbit part in its multicollinear form, which we trust less, differed from the projected form's by a median of 21%, and had the other sign for 6."}, "notes": ["With so heavy an element, second variation can be a third off a self-consistent result.", "The anisotropy is for 0 K, and includes the dipolar energy. We haven't tested the orbital moments against measurements.", "An element's sites are numbered as they come in the structure.", "The remaining notes are on the crystal's structure and ground state.", "r²SCAN can give a metal moments that are too large, or that the real one lacks, and can choose the wrong order."], "structure": {"cell": {"a": 6.132, "b": 3.062, "c": 8.246}, "sites": [["Ta", "4c", 0.1368, 0.25, 0.1343], ["Fe", "4c", 0.4909, 0.25, 0.8902], ["B", "4c", 0.1633, 0.25, 0.8305], ["B", "4c", 0.25, 0.25, 0.4239]], "relaxed_in": "r²SCAN", "starting_structure": "a calculated one from the Open Quantum Materials Database"}, "values": {"anisotropy_constant_MJ_per_m3": 0.58, "anisotropy_energy_meV_per_magnetic_atom": 0.14, "easy_axis": "b", "hard_axis": "c", "direction_is_clear_of_the_k_point_error": true, "orbital_moments_μB": {"spins along b": {"Ta": -0.006, "Fe": 0.087, "B2": 0.002}, "spins along a": {"Ta": -0.005, "Fe": 0.073, "B2": 0.002}}}, "ground_state": {"method": "r²SCAN", "program": "dft", "energy_above_hull_meV_per_atom": 0, "magnetic_order": "antiferromagnetic"}, "notes_on_the_results": {"notes": ["In the calculated order, spins are parallel out to 3.06 Å, and opposed in all of the Fe–Fe pairs at 3.84 Å and in all at 4.91 Å. The real crystal's pattern can be another.", "Spin–orbit coupling is added to the collinear state by second variation. In r²SCAN the spin moments within atomic spheres are Ta ±0.03, Fe ±2.08 μB.", "The easiest direction is b. Spins along a cost 0.139 meV per magnetic atom more, and along c, the hardest, 0.523. The barrier between the first two is K = 0.58 MJ/m³, to within about 0.04 from the k-points and how they are summed.", "In meV per magnetic atom, the energy along a less that along b is made of +0.081 from spin–orbit coupling in second variation with smearing, +0.003 from removing the smearing and +0.055 from the dipolar fields between the atoms (without a sample's shape). Half the change in each element's spin–orbit energy is Ta −0.022, Fe +0.109, B +0.003. That splits what two elements cause together equally between them, and would add up to the first part if second order were exact.", "Orbital moments are means over a site's atoms, projected on orthogonalised (Löwdin) atomic orbitals, in second variation, and positive where parallel to the atom's spin.", "The dipolar part is summed over the spin density of the run without spin–orbit coupling. It leaves out each atom's field on itself, taking an atom to be all the points that lie nearest to it. With touching spheres as the atoms, it would be +0.056 meV per magnetic atom, in place of +0.055.", "In its projected form, r²SCAN sees the spin density only along the direction that is being tested, so a tilt of the spins away from that direction has no exchange field. Symmetry lets the spins cant when they lie along some of these directions. The projected form leaves out the energy of that canting, which can exceed the whole anisotropy, and reverse its sign.", "The finest k-mesh has 9,720 points. The directions' energies are summed on it by tetrahedra, which have no smearing but converge more slowly with the k-mesh. The density, the spin and orbital moments and the elements' shares have a Gaussian smearing of 0.1 eV. The PAW data and the cutoff, of 561 eV, are the defaults of the DFT code."]}, "run_times": {"this_property": ["r²SCAN single point (16 atoms, 360 k-points, spin-polarised): 48 s on 8 vCPUs (Intel Xeon).", "NumPy and SciPy, dipolar sum over the spin density: 6 s on 8 vCPUs (Intel Xeon).", "r²SCAN single point with force-theorem magnetic anisotropy, continued from the converged state, 2 runs (16 atoms, 360 k-points, spin-polarised): 9.3 min (2,880-point k-mesh for the non-self-consistent bands) and 24 min (9,720-point k-mesh for the non-self-consistent bands) on 8 vCPUs (Intel Xeon).", "Together these used 4.5 vCPU-hours."]}}